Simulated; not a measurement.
{"formula": "Rb2KAmCl6", "space_group": "R-3m", "property": "band gap", "method": {"name": "HSE06, without phonons or spin–orbit coupling", "program": "our DFT code", "known_error": "We have no test on such magnets, and in our tests on four magnetic dioxides of actinides HSE06 missed the measured gap by 0.3 eV on average."}, "notes": ["The least direct gap is taken within one spin.", "With americium this gap may depend on the code: in our one test, of its diiodide, VASP's was 0.4 eV narrower than our DFT code's.", "Spin–orbit coupling, which is left out, splits a partly filled f shell, and may change this gap markedly.", "Coordinates of k are in the reciprocal axes of the conventional cell.", "The remaining notes are on the crystal's structure and ground state.", "Nearly all the compounds of Am from which the hull is built are copies of like elements' compounds, so a missing competing phase is likelier than usual.", "A partly filled 5f shell has several states in r²SCAN, and a calculation can end in one that is up to 0.1 eV per atom above the lowest, with another gap and another ranking of the magnetic orders. An order of the 5f electrons can distort a crystal far more here than it really does: in our tests it strained a cubic one by 3.5%. In our tests against measurement, r²SCAN bound trivalent americium too weakly, by about 0.8 eV for each Am atom, and tetravalent by 0.4. So it can make americium divalent where it really isn't.", "The ground state's moments on americium are the spins alone, without the orbital moments that spin–orbit coupling brings. In trivalent americium, the usual kind, the orbital moment cancels the spin, so americium may really have no moment.", "r²SCAN puts the filled 5f levels of americium too high and the empty ones too low, so the real gap may be much wider than r²SCAN's, as it was by 1.5 to 2 eV in our tests of three dioxides.", "r²SCAN+rVV10 can choose the wrong magnetic order, or give one to a crystal that really has none."], "caution": "The crystal's structure or ground state is in some doubt; see the notes after the results.", "structure": {"cell": {"a": 7.643, "c": 21.355}, "sites": [["Rb", "6c", 0, 0, 0.2181], ["K", "3a", 0, 0, 0], ["Am", "3b", 0, 0, 0.5], ["Cl", "18h", 0.1638, 0.8362, 0.0971]], "relaxed_in": "r²SCAN+rVV10", "starting_structure": "a guess, made by putting other elements into another crystal's structure, with its cell estimated from like compounds, by learned potentials and a fit to DFT's volumes"}, "values": {"band_gap_eV": 3.07, "gap_type": "indirect", "valence_top_at": "Γ", "conduction_bottom_at": "zone-boundary point k = (0, 0, 1.5)", "least_direct_gap_eV": 3.12, "least_direct_gap_at": "zone-boundary point k = (0, 0, 1.5)", "band_gap_with_spin_orbit_eV": null}, "ground_state": {"method": "r²SCAN+rVV10", "program": "our DFT code", "energy_above_hull_meV_per_atom": 83, "band_gap_eV": 0.67, "band_gap_with_spin_orbit_eV": 0.46, "magnetic_order": "ferromagnetic", "kind_of_order_is_decided_in_this_method": false}, "notes_on_the_results": {"notes": ["Both edges belong to the majority spin.", "HSE06 with spin–orbit coupling isn't set up here for magnets. The change that the coupling makes in r²SCAN+rVV10 would leave a gap of 2.85 eV, but what it does to this partly filled shell there needn't hold in HSE06.", "The remaining notes are on the crystal's structure and ground state.", "The crystal's relaxation began in space group Fm-3m with 10 atoms in the primitive cell, and didn't keep that symmetry.", "The magnetic order is undecided, since the lowest states are too close to rank with confidence. The spins lie 7.6 Å or more apart and hardly couple, so they would be paramagnetic at all but the lowest temperatures."]}, "run_times": {"this_property": ["Our DFT code, HSE06 single point with band energies, 2 runs (10 atoms, 25 k-points, bands at 3 k-points, spin-polarised): 98 s to 3.0 min each on 16 vCPUs (Intel Xeon).", "Our DFT code, PBEsol+U single point, 4 runs (10 atoms, 2×2×2 k-mesh, spin-polarised): 10 to 79 s each on 4 vCPUs (Intel Xeon), summing to 2.0 min.", "Our DFT code, PBEsol+U search for the lowest filling of the orbitals (10 atoms, 2×2×2 k-mesh, spin-polarised, light settings): 2.3 min on 4 vCPUs (Intel Xeon).", "Together these used 92 vCPU-minutes."]}}